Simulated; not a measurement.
{"formula": "MgHgCd2Se4", "space_group": "I-42m", "property": "lattice thermal conductivity", "of": {"temperature_K": 600}, "method": {"name": "the phonons' Boltzmann equation with three-phonon, four-phonon and isotope scattering, and wave-like tunnelling between branches, on forces from r²SCAN+rVV10", "program": "The DFT code, phono3py 4.13 and FourPhonon 1.3, with our own scripts for the force constants", "known_error": "In our tests near 300 K, some in PBEsol, crystals that were too anharmonic for this method or had imaginary modes came out at 0.3 to 4 times the measured value."}, "notes": ["Mg and Hg are ordered here on sites with like surroundings, over which a real sample may mix them at random. The conductivity is the ordered model's. Scattering by disorder is left out, so the disordered alloy's may be several times lower, above all where it mixes unlike masses.", "Wavevectors q are in the reciprocal axes of the conventional cell.", "The values leave out spin–orbit coupling.", "The remaining notes are on the crystal's structure and ground state.", "Without spin–orbit coupling, a narrow gap in r²SCAN+rVV10 of a compound of Sb, Te, Hg or Tl can be too wide as well as too narrow.", "With spin–orbit coupling a gap in r²SCAN+rVV10 is usually too narrow, so it needn't be nearer the real one than the gap without."], "caution": "Some of these results are doubtful; see the notes after them.", "values": {"conductivity_W_per_m_K": null}, "structure": {"cell": {"a": 6.058, "c": 12.167}, "sites": [["Mg", "2a", 0, 0, 0], ["Hg", "2b", 0, 0, 0.5], ["Cd", "4d", 0, 0.5, 0.25], ["Se", "8i", 0.2424, 0.2424, 0.1233]], "relaxed_in": "r²SCAN+rVV10", "starting_structure": "a calculated one from the Alexandria database"}, "ground_state": {"method": "r²SCAN+rVV10", "program": "dft", "energy_above_hull_meV_per_atom": 18, "magnetic_order": "none"}, "notes_on_the_results": {"notes": ["The conductivity isn't settled, since in displacements as large as thermal motion's at 600 K the cubic forces are 35.2% of the harmonic ones, and we trust force constants of the lattice at rest only up to 30%. The fitted force constants give no imaginary phonon.", "Its phonons' widths are on average 9.3% of their frequencies, where we trust this perturbation theory only up to 8%. Without four-phonon scattering, whose calculated rates are unsure once they are so high, the mean width would be 5.1%. The solution itself came to 0.61 W/(m K), as a mean over directions. That and the figures below may be far off, and count as no values. In our tests, crystals that were too anharmonic mostly came out at 0.4 to 0.9 times their measured conductivities, but CuI at 4 times. The force constants were fitted to the forces in 140 randomly displaced supercells, with Born charges found by perturbation theory with r²SCAN.", "By direction, the solution came to 0.60 W/(m K) in the plane of a and b, and 0.61 along c.", "The heat capacity is 1.47 MJ/(m³ K). In displacements as large as classical thermal motion's, the cubic forces are 35% of the harmonic ones. The strongest bonds set that figure, which says little of a loosely held atom. Over all the modes, most of which carry little heat, the phonons' widths are on average 9.3% of their frequencies, and would be 5.1% without four-phonon scattering. Four-phonon collisions make 48% of the scattering of those that carry the heat.", "Half of the heat is carried by phonons below 18 cm⁻¹, and nine tenths below 81, in a spectrum that reaches 301 and whose widest gap runs from 198 to 278. Half is carried by free paths of over 11 nm, in modes that hold 0.48% of the heat capacity. Half is carried by phonons that are faster than 1.5 km/s, and half by those that live longer than 7.1 ps. These medians follow whichever modes still carry the heat, so more scattering can raise them.", "By frequency, in steps of 10 cm⁻¹ from zero, the shares of the heat are 27, 25, 9, 7, 7, 6, 3, 4, 5 and 2%, with 4% above 100. By branch, counted from the lowest at each wavevector, the first 6 carry 33, 22, 7, 6, 5 and 3%, and the other 18 together 24%.", "These are the 8 modes with the largest shares of the heat on this mesh of 1,210 wavevectors, each with its number of equivalent wavevectors, its frequency, speed and lifetime, and their joint share: branch 1 at q = (1/11, 0, 0), ×4, 8 cm⁻¹, 1.6 km/s, 130 ps, 8.0%; branch 2 at q = (1/11, 0, 0), ×4, 9 cm⁻¹, 1.6 km/s, 92 ps, 5.9%; branch 1 at q = (1/11, 0, 1/5), ×8, 9 cm⁻¹, 1.2 km/s, 76 ps, 4.4%; branch 3 at q = (0, 0, 1/5), ×2, 18 cm⁻¹, 3.1 km/s, 26 ps, 3.5%; branch 2 at q = (0, 0, 1/5), ×2, 10 cm⁻¹, 1.7 km/s, 81 ps, 3.2%; branch 1 at q = (0, 0, 1/5), ×2, 10 cm⁻¹, 1.7 km/s, 81 ps, 3.2%; branch 2 at q = (1/11, 0, 1/5), ×8, 15 cm⁻¹, 1.9 km/s, 20 ps, 3.0%; branch 1 at q = (1/11, 1/11, 1/5), ×8, 12 cm⁻¹, 1.2 km/s, 47 ps, 2.5%. The modes nearest Γ also stand for the longer waves that the mesh misses, so their shares, and those of the lowest frequencies, depend on the mesh. The four-phonon rates are sampled at random, so the lifetime and share of a mode that is scattered mostly that way can be far off.", "It would be 109% higher without four-phonon scattering, the same with one isotope of each element, and the same by relaxation times, which treat every collision as resisting the flow. The rise without four-phonon scattering is more than those collisions' share suggests, partly since it rests on modes with little other scattering, which are sampled coarsely. Tunnelling between modes gives 25% of it, or 0.15 W/(m K), which is left out of the shares of the heat above. Our own correction for the longest sound waves, which phono3py's mesh samples poorly, gives 12% of the conductivity. In grains of 100 nm, whose walls scatter every phonon, it is 0.48 W/(m K), or 79% as much. Of the heat in those grains, tunnelling aside, half is carried below 34 cm⁻¹ and nine tenths below 87, and the lowest three branches carry 49%. With the bulk crystal's tunnelling, the conductivity within such a grain is 0.49 W/(m K) along a, 0.49 along b and 0.47 along c. Tunnelling isn't calculated again for the mean values without four-phonon scattering, with one isotope of each element and in grains, but is held at 0.15 W/(m K).", "By the fitted force constants, the lowest optical mode at Γ is 31 cm⁻¹, moving the atoms mostly perpendicular to c, with 46% of its kinetic energy on Hg, 32% on Cd and 21% on Se; and the lowest mode of the waves that double the cell, at q = (1/2, 1/2, 0), is 23 cm⁻¹, with 57% of its kinetic energy on Hg, 24% on Se and 19% on Cd. Under 40 cm⁻¹ the fit can be off by tens of cm⁻¹, and can hide a weak instability.", "At 600 K its phonons are strongly damped. Heat then also shifts their frequencies, which is left out, and can change the value by a third or more.", "A separate calculation of its harmonic spectrum, by frozen waves, found no imaginary mode at its own wavevectors."]}, "run_times": {"this_property": ["Drawing of randomly displaced supercells: 1 s on 4 vCPUs (AMD EPYC).", "r²SCAN+rVV10 single point, 128 runs: from 8 s (24 atoms, 12 k-points) to 31 s (40 atoms, 12 k-points) on 16 vCPUs (AMD EPYC), summing to 35 min.", "r²SCAN+rVV10 single point, 16 runs (24 atoms, 9 k-points): 24 to 30 s each on 4 vCPUs (AMD EPYC), summing to 7.2 min.", "r²SCAN DFPT permittivity and Born charges with their ground state (8 atoms, 5×5×5 k-mesh, 8×8×8 k-mesh for the density and further k-points of its own for the field's response): 44 s on 16 vCPUs (AMD EPYC).", "phono3py and FourPhonon, phonon Boltzmann transport with three-phonon scattering and randomly sampled four-phonon processes, after a fit of force constants to given forces (8 atoms, 1,210 three-phonon q-points): 2.3 min on 16 vCPUs (AMD EPYC).", "Together these used 11 vCPU-hours."]}}